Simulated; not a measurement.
{"formula": "SrIn2F6", "space_group": "C2/c", "property": "elastic stiffness", "method": {"name": "r²SCAN, from the stresses under strains of about 1% with the atoms relaxed, at 0 K", "program": "dft", "known_error": "In our tests of r²SCAN on semiconductors and insulators without moments, the bulk modulus was typically 6% from the measured one (167 crystals), and the shear modulus 4%, mostly too high (57)."}, "notes": ["The constants are the independent ones, in Voigt's notation, with x along a and y in the plane of a and b.", "The remaining notes are on the crystal's structure and ground state.", "The gap of a halide in r²SCAN is typically 25 to 35% too narrow, by our tests."], "values": {"bulk_modulus_GPa": null, "shear_modulus_GPa": null, "young_modulus_GPa": null, "poisson_ratio": null, "elastically_stable": false, "elastic_constants_GPa": {"C11": 43.6, "C12": 20.7, "C13": -5.8, "C22": 34.3, "C23": 6.6, "C33": 32.4, "C44": -3.9, "C55": 21.4, "C66": 14.0, "C15": 8.5, "C25": -7.1, "C35": 7.3, "C46": -0.2}, "density_g_per_cm3": 3.91}, "structure": {"cell": {"a": 9.322, "b": 11.193, "c": 7.443, "beta": 109.47}, "sites": [["Sr", "4e", 0, 0.0627, 0.25], ["In", "8f", 0.1557, 0.4047, 0.3072], ["F", "8f", 0.1081, 0.0881, 0.595], ["F", "8f", 0.1841, 0.2214, 0.2917], ["F", "8f", 0.2118, 0.4879, 0.0733]], "relaxed_in": "r²SCAN", "starting_structure": "a calculated one from the Alexandria database"}, "ground_state": {"method": "r²SCAN", "program": "dft", "energy_above_hull_meV_per_atom": 91, "magnetic_order": "none"}, "notes_on_the_results": {"notes": ["The crystal is mechanically unstable, and has no moduli: the strain ε₄ lowers its energy."]}, "run_times": {"this_property": ["r²SCAN relaxation in a fixed cell for the elastic constants, 9 runs (18 atoms, 60 k-points): from 12 s (3 steps) to 24 s (5 steps) on 16 vCPUs, summing to 2.8 min."]}}